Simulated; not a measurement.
{"subject": "Diffusion of Ru along the Σ13 (510)[001] symmetric tilt boundary of Cu (fcc)", "series": ["Solutes and the host's own atoms diffusing along the Σ13 (510)[001] symmetric tilt boundary of Cu (fcc), in which the moving element changes", "Diffusion of Ru along grain boundaries of Cu (fcc), in which the boundary changes", "Diffusion of Ru along the Σ13 (510)[001] symmetric tilt boundary of metals, in which the host changes"], "method": "Plane-wave PAW r²SCAN, at a cutoff of 450 eV, with no spin–orbit coupling, zero-point energy, tunnelling or entropy. The periodic cell has 204 sites and one defect, 9.1 Å from its images. Its size is fixed, as are the atoms at its second boundary, 12.1 Å away. The perfect crystal's cell has 108 sites, and meshes that are about as dense. A learned potential proposed the defect's forms and the hops between them, some of several atoms at once, within about 4.5 Å of the boundary. An optimiser of ours then relaxed on r²SCAN's forces the forms that might be lowest, and the forms and saddles of the lowest routes, aiming at 0.03 eV/Å, on 4 k-points and with a Gaussian smearing of 0.25 eV. It passed by those of the host's hops that the potential, corrected by the case's DFT results, put about 0.3 eV or more under their route's top. For some lesser hop it found only a path that stays under the route's top, and no saddle. Hops in which atoms pass from site to site in a ring round the cell were left out. Each relaxed hop was traced from end to end, in steps that move no atom by more than about 1 Å, so a short one may have no points but its ends and its top. No frequencies were calculated. Each energy is a single point on 25 k-points, with a search for lower electronic states, extrapolated from a smearing of 0.15 eV. There the program solves a few k-points and interpolates to the rest, and the search's trials take a coarser mesh. The other methods are such single points on r²SCAN's deciding structures, on 25 k-points, scaled to their own volume of Cu: PBEsol (360 eV, lengths × 0.9964) and RPBE (360 eV, lengths × 1.0269). Lengths, charges and moments are r²SCAN's. A route is a chain of hops that carries Ru on without end, at least partly along the named direction, and its migration barrier is its highest point over that defect's lowest form. A guest and its vacancy or extra atom travel together, within about half the cell's width, so routes on which they part are left out. Each activation energy counts from the lowest state in its own cell, so where the boundary binds the mover it can have a higher one than the crystal and still carry more. An activation energy adds the cost of forming that defect from the lowest state of Ru in the same cell, with the host's atoms taken from or given to the perfect crystal.", "known_errors": "In random cases without a gap, a second search, twice as hard and on another potential, changed the easiest direction's value by 0.03 eV on average (2% of the mean value), and by over 0.1 eV in 4 of 32, and the other direction's by 0.02 eV on average (1% of the mean value), and by over 0.1 eV in 3 of 32. In tests, mostly of metals' grain boundaries, a new search in a cell of about twice the area changed the easiest direction's value by 0.15 eV on average (8% of the mean value), and by over 0.1 eV in 7 of 12, and the other direction's by 0.13 eV on average (6% of the mean value), and by over 0.1 eV in 3 of 11. One ordered boundary or interface at 0 K isn't a real one, which is more disordered and has many routes.", "lab_check": "This sort missed its lab check, of activation energies in metals. Differences between guests in one metal were off by 0.41 eV, or 148% of their measured size. Differences between metals' self-diffusion were off by 0.50 eV, or 54% of their measured size. Most guests' measurements are of the triple product, which includes segregation, and were compared with the route's top over the guest in the perfect crystal. The median of three of our higher-energy boundaries stood for a polycrystal. Each was taken in its easiest direction, though a real polycrystal needs the harder ones too.", "clean_boundary": {"method": "r²SCAN", "crystal": "fcc", "sigma": 13, "disorientation_deg": 22.62, "energy_J_m2": 0.942, "excess_volume_A": 0.22, "work_of_separation_J_m2": 2.78, "roomiest_hole_radius_A": 2.04, "roomiest_hole_radius_in_the_bulk_A": 1.79, "repeat_in_coincidence_cells": 1, "found_by": "A search of 1,031 trials on interatomic potentials, ranked by the learned PET-MAD, varied the grains' slide, the boundary's number of atoms and its repeat, at the crystal's composition. r²SCAN relaxed the lowest candidates, and this is the lowest of those that ended soundly, or the simplest that ties with it. Another form lies within 3% of its energy."}, "in_the_perfect_crystal": [{"defect": "Ru on a site", "searched": {"PET-MAD": {"starts": 5, "forms": 1}, "r²SCAN": {"forms": 1}}, "forms": [{"form": "A", "Ru": {"neighbours_A": {"Cu": [2.55, 2.55, 2.55, 2.55, 2.55, 2.56, 2.56, 2.56, 2.56, 2.56, 2.56, 2.56]}, "next_atom_beyond_those_A": 3.58, "Voronoi_volume_A3": 11.8, "from_the_nearest_Cu_site_A": 0.0, "Bader_charge_e": -0.25, "moment_muB": -0.0}, "over_the_lowest_form_eV": {"r²SCAN": 0.0}}], "lowest_form_over_the_lowest_state_of_Ru_here_eV": {"r²SCAN": 0.0, "PBEsol": 0.0, "RPBE": 0.0}}, {"defect": "Ru in place of Cu, with one Cu vacancy", "searched": {"PET-MAD": {"starts": 20, "forms": 6, "paths": 9}, "r²SCAN": {"forms": 6, "paths": 1}}, "forms": [{"form": "A", "Ru": {"neighbours_A": {"Cu": [2.54, 2.55, 2.55, 2.55, 2.55, 2.55, 2.56, 2.56, 2.56, 2.56, 2.56, 2.56]}, "next_atom_beyond_those_A": 3.56, "Voronoi_volume_A3": 11.8, "from_the_nearest_Cu_site_A": 0.02, "Bader_charge_e": -0.25, "moment_muB": -0.0}, "emptiest_Cu_site_before_it_was_emptied": {"neighbours_A": {"Cu": [2.53, 2.53, 2.53, 2.53, 2.53, 2.53, 2.53, 2.53, 2.53, 2.53, 2.53, 2.53]}, "next_atom_beyond_those_A": 3.58, "Voronoi_volume_A3": 11.4}, "nearest_atom_to_that_site_now_A": 2.48, "Ru_to_that_A": 4.36, "over_the_lowest_form_eV": {"r²SCAN": 0.0}}, {"form": "B", "Ru": {"neighbours_A": {"Cu": [2.55, 2.55, 2.55, 2.56, 2.56, 2.56, 2.56, 2.56, 2.56, 2.56, 2.56, 2.56]}, "next_atom_beyond_those_A": 3.57, "Voronoi_volume_A3": 11.8, "from_the_nearest_Cu_site_A": 0.01, "Bader_charge_e": -0.25, "moment_muB": 0.0}, "emptiest_Cu_site_before_it_was_emptied": {"neighbours_A": {"Cu": [2.53, 2.53, 2.53, 2.53, 2.53, 2.53, 2.53, 2.53, 2.53, 2.53, 2.53, 2.53]}, "next_atom_beyond_those_A": 3.58, "Voronoi_volume_A3": 11.4}, "nearest_atom_to_that_site_now_A": 2.49, "Ru_to_that_A": 5.65, "over_the_lowest_form_eV": {"r²SCAN": 0.05}}, {"form": "C", "Ru": {"neighbours_A": {"Cu": [2.55, 2.55, 2.55, 2.55, 2.56, 2.56, 2.56, 2.56, 2.56, 2.56, 2.56, 2.58]}, "next_atom_beyond_those_A": 3.57, "Voronoi_volume_A3": 11.8, "from_the_nearest_Cu_site_A": 0.01, "Bader_charge_e": -0.25, "moment_muB": -0.0}, "emptiest_Cu_site_before_it_was_emptied": {"neighbours_A": {"Cu": [2.53, 2.53, 2.53, 2.53, 2.53, 2.53, 2.53, 2.53, 2.53, 2.53, 2.53, 2.53]}, "next_atom_beyond_those_A": 3.58, "Voronoi_volume_A3": 11.4}, "nearest_atom_to_that_site_now_A": 2.46, "Ru_to_that_A": 5.04, "over_the_lowest_form_eV": {"r²SCAN": 0.1}}, {"form": "D", "Ru": {"neighbours_A": {"Cu": [2.52, 2.52, 2.52, 2.52, 2.55, 2.55, 2.57, 2.57, 2.58, 2.58, 2.58]}, "next_atom_beyond_those_A": 3.49, "Voronoi_volume_A3": 12.7, "from_the_nearest_Cu_site_A": 0.06, "Bader_charge_e": -0.23, "moment_muB": 0.0}, "emptiest_Cu_site_before_it_was_emptied": {"neighbours_A": {"Cu": [2.53, 2.53, 2.53, 2.53, 2.53, 2.53, 2.53, 2.53, 2.53, 2.53, 2.53, 2.53]}, "next_atom_beyond_those_A": 3.58, "Voronoi_volume_A3": 11.4}, "nearest_atom_to_that_site_now_A": 2.46, "Ru_to_that_A": 2.46, "over_the_lowest_form_eV": {"r²SCAN": 0.13}}], "lowest_form_over_the_lowest_state_of_Ru_here_eV": {"r²SCAN": 1.13, "PBEsol": 1.23, "RPBE": 0.98}, "main_hops": [{"hop": 1, "between_forms": ["D", "D"], "atoms_that_move_A": [["Ru", 2.4]], "Ru_at_the_top": {"neighbours_A": {"Cu": [2.41, 2.41, 2.41, 2.41, 2.73, 2.73, 2.73, 2.73]}, "next_atom_beyond_those_A": 3.28, "Voronoi_volume_A3": 14.8, "Bader_charge_e": -0.03, "moment_muB": 1.37}, "top_over_its_two_ends_eV": {"r²SCAN": [1.14, 1.14]}, "top_over_the_lowest_form_eV": {"r²SCAN": 1.26}}], "lowest_route_in_any_direction": {"hops_in_a_repeat": 5, "repeat_A": 2.53, "highest_hop": 1, "migration_barrier_eV": {"r²SCAN": 1.26, "PBEsol": 1.33, "RPBE": 1.22}}}, {"defect": "Ru as an interstitial, or on a site beside an interstitial Cu atom", "not_calculated": "The learned potential put this defect's forms, and any routes that it found, over 1 eV above another's."}], "at_the_boundary": [{"defect": "Ru on a site", "searched": {"PET-MAD": {"starts": 31, "forms": 15}, "r²SCAN": {"forms": 1}}, "forms": [{"form": "A", "Ru": {"height_A": 0.01, "neighbours_A": {"Cu": [2.63, 2.63, 2.66, 2.67, 2.67, 2.67, 2.84, 2.85, 2.89, 2.9, 2.9, 2.9, 2.94, 2.95]}, "next_atom_beyond_those_A": 3.57, "Voronoi_volume_A3": 14.8, "from_the_nearest_Cu_site_A": 0.03, "Bader_charge_e": -0.02, "moment_muB": 1.38}, "over_the_lowest_form_eV": {"r²SCAN": 0.0}}], "lowest_form_over_the_lowest_state_of_Ru_here_eV": {"r²SCAN": 0.0, "PBEsol": 0.0, "RPBE": 0.0}}, {"defect": "Ru in place of Cu, with one Cu vacancy", "searched": {"PET-MAD": {"starts": 292, "forms": 266, "paths": 334}, "r²SCAN": {"forms": 26, "paths": 15, "further_tops_looked_at": 4}}, "forms": [{"form": "A", "Ru": {"height_A": 0.0, "neighbours_A": {"Cu": [2.63, 2.63, 2.65, 2.65, 2.65, 2.66, 2.85, 2.85, 2.87, 2.87, 2.89, 2.9, 2.94, 2.95]}, "next_atom_beyond_those_A": 3.54, "Voronoi_volume_A3": 14.7, "from_the_nearest_Cu_site_A": 0.05, "Bader_charge_e": -0.03, "moment_muB": 1.35}, "emptiest_Cu_site_before_it_was_emptied": {"height_A": 0.0, "neighbours_A": {"Cu": [2.37, 2.37, 2.37, 2.37, 2.38, 2.38, 2.41, 2.41, 2.51, 2.51]}, "next_atom_beyond_those_A": 3.21, "Voronoi_volume_A3": 10.6}, "nearest_atom_to_that_site_now_A": 2.16, "Ru_to_that_A": 4.05, "over_the_lowest_form_eV": {"r²SCAN": 0.0}}, {"form": "B", "Ru": {"height_A": 1.86, "neighbours_A": {"Cu": [2.47, 2.52, 2.53, 2.54, 2.56, 2.58, 2.61, 2.61, 2.64, 2.68, 2.68, 2.7]}, "next_atom_beyond_those_A": 3.32, "Voronoi_volume_A3": 12.3, "from_the_nearest_Cu_site_A": 0.1, "Bader_charge_e": -0.24, "moment_muB": 0.0}, "emptiest_Cu_site_before_it_was_emptied": {"height_A": 1.16, "neighbours_A": {"Cu": [2.31, 2.36, 2.41, 2.42, 2.42, 2.5, 2.56, 2.56, 2.65, 2.65]}, "next_atom_beyond_those_A": 3.36, "Voronoi_volume_A3": 11.9}, "nearest_atom_to_that_site_now_A": 1.95, "Ru_to_that_A": 4.06, "over_the_lowest_form_eV": {"r²SCAN": 0.53}}, {"form": "C", "Ru": {"height_A": 2.15, "neighbours_A": {"Cu": [2.46, 2.5, 2.55, 2.56, 2.56, 2.57, 2.7, 2.7, 2.78, 2.79, 2.83, 2.87, 3.1]}, "next_atom_beyond_those_A": 3.81, "Voronoi_volume_A3": 13.4, "from_the_nearest_Cu_site_A": 0.29, "Bader_charge_e": -0.2, "moment_muB": 0.3}, "emptiest_Cu_site_before_it_was_emptied": {"height_A": 1.9, "neighbours_A": {"Cu": [2.42, 2.42, 2.46, 2.49, 2.49, 2.55, 2.62, 2.62, 2.64, 2.64, 2.65, 2.84]}, "next_atom_beyond_those_A": 3.42, "Voronoi_volume_A3": 11.9}, "nearest_atom_to_that_site_now_A": 1.66, "Ru_to_that_A": 2.14, "host_atoms_well_off_their_sites": 1, "over_the_lowest_form_eV": {"r²SCAN": 0.96}}, {"form": "D", "Ru": {"height_A": 3.38, "neighbours_A": {"Cu": [2.49, 2.52, 2.53, 2.54, 2.56, 2.57, 2.58, 2.59, 2.6, 2.62, 2.63]}, "next_atom_beyond_those_A": 3.38, "Voronoi_volume_A3": 12.9, "from_the_nearest_Cu_site_A": 0.12, "Bader_charge_e": -0.2, "moment_muB": 0.0}, "emptiest_Cu_site_before_it_was_emptied": {"height_A": 1.77, "neighbours_A": {"Cu": [2.38, 2.44, 2.49, 2.49, 2.51, 2.51, 2.52, 2.52, 2.61, 2.63, 2.63, 2.67]}, "next_atom_beyond_those_A": 3.35, "Voronoi_volume_A3": 11.4}, "nearest_atom_to_that_site_now_A": 2.1, "Ru_to_that_A": 2.41, "over_the_lowest_form_eV": {"r²SCAN": 1.05}}, {"form": "E", "Ru": {"height_A": 1.81, "neighbours_A": {"Cu": [2.45, 2.46, 2.51, 2.54, 2.55, 2.55, 2.56, 2.58, 2.61, 2.67, 2.68]}, "next_atom_beyond_those_A": 3.31, "Voronoi_volume_A3": 12.8, "from_the_nearest_Cu_site_A": 0.07, "Bader_charge_e": -0.2, "moment_muB": 0.0}, "emptiest_Cu_site_before_it_was_emptied": {"height_A": 3.49, "neighbours_A": {"Cu": [2.49, 2.5, 2.51, 2.51, 2.51, 2.51, 2.52, 2.52, 2.57, 2.57, 2.57, 2.65]}, "next_atom_beyond_those_A": 3.45, "Voronoi_volume_A3": 11.5}, "nearest_atom_to_that_site_now_A": 2.42, "Ru_to_that_A": 2.45, "over_the_lowest_form_eV": {"r²SCAN": 1.21}}], "lowest_form_over_the_lowest_state_of_Ru_here_eV": {"r²SCAN": 0.3, "PBEsol": 0.31, "RPBE": 0.24}, "main_hops": [{"hop": 1, "between_forms": ["B", "C"], "atoms_that_move_A": [["Ru", 2.06], ["Cu", 2.05], ["Cu", 0.87]], "Ru_at_the_top": {"height_A": 1.91, "neighbours_A": {"Cu": [2.47, 2.53, 2.56, 2.59, 2.61, 2.64, 2.64, 2.65, 2.8]}, "next_atom_beyond_those_A": 3.3, "Voronoi_volume_A3": 14.9, "Bader_charge_e": -0.06, "moment_muB": 1.4}, "top_over_its_two_ends_eV": {"r²SCAN": [0.62, 0.18]}, "top_over_the_lowest_form_eV": {"r²SCAN": 1.14}}, {"hop": 2, "between_forms": ["one that isn't listed", "one that isn't listed"], "atoms_that_move_A": [["Cu", 2.47]], "Cu_at_the_top": {"height_A": 2.32, "neighbours_A": {"Cu": [2.37, 2.37, 2.42, 2.53, 2.55, 2.67, 2.74, 2.93], "Ru": [2.55]}, "next_atom_beyond_those_A": 3.27, "Voronoi_volume_A3": 14.3, "Bader_charge_e": 0.08, "moment_muB": 0.0}, "top_over_the_lowest_form_eV": {"r²SCAN": 1.89}}, {"hop": 3, "between_forms": ["D", "E"], "atoms_that_move_A": [["Ru", 2.34]], "Ru_at_the_top": {"height_A": 2.38, "neighbours_A": {"Cu": [2.42, 2.45, 2.5, 2.52, 2.6, 2.63, 2.69, 2.76, 2.86]}, "next_atom_beyond_those_A": 3.22, "Voronoi_volume_A3": 14.8, "Bader_charge_e": -0.04, "moment_muB": 1.31}, "top_over_its_two_ends_eV": {"r²SCAN": [0.86, 0.69]}, "top_over_the_lowest_form_eV": {"r²SCAN": 1.91}}], "lowest_route_along_[001]": {"hops_in_a_repeat": 12, "repeat_A": {"[001]": 3.58, "[1-50]": 0.0}, "highest_hop": 1, "migration_barrier_eV": {"r²SCAN": 1.14, "PBEsol": 1.2, "RPBE": 0.97}}, "lowest_route_along_[1-50]": {"hops_in_a_repeat": 24, "repeat_A": {"[001]": 3.58, "[1-50]": 9.12}, "highest_hop": 3, "migration_barrier_eV": {"r²SCAN": 1.91, "PBEsol": 1.95, "RPBE": 1.59}}}, {"defect": "Ru as an interstitial, or on a site beside an interstitial Cu atom", "searched": {"PET-MAD": {"starts": 178, "forms": 117, "paths": 875}, "r²SCAN": {"forms": 14, "paths": 11, "further_tops_looked_at": 5}}, "forms": [{"form": "A", "Ru": {"height_A": 0.02, "neighbours_A": {"Cu": [2.59, 2.62, 2.62, 2.63, 2.66, 2.66, 2.82, 2.84, 2.86, 2.86, 2.91, 2.95, 3.03, 3.05]}, "next_atom_beyond_those_A": 3.38, "Voronoi_volume_A3": 14.6, "from_the_nearest_Cu_site_A": 0.09, "Bader_charge_e": -0.02, "moment_muB": 1.4}, "Cu_atom_farthest_off_a_site": {"height_A": 0.03, "neighbours_A": {"Cu": [2.3, 2.34, 2.35, 2.35, 2.35, 2.35, 2.36, 2.5, 2.56, 2.67, 2.73]}, "next_atom_beyond_those_A": 3.63, "Voronoi_volume_A3": 10.4, "from_the_nearest_Cu_site_A": 1.84}, "Ru_to_that_A": 4.15, "host_atoms_well_off_their_sites": 1, "over_the_lowest_form_eV": {"r²SCAN": 0.0}}, {"form": "B", "Ru": {"height_A": 3.56, "neighbours_A": {"Cu": [2.45, 2.51, 2.52, 2.52, 2.53, 2.53, 2.58, 2.58, 2.58, 2.59, 2.62, 2.62]}, "next_atom_beyond_those_A": 3.41, "Voronoi_volume_A3": 11.7, "from_the_nearest_Cu_site_A": 0.08, "Bader_charge_e": -0.24, "moment_muB": 0.0}, "Cu_atom_farthest_off_a_site": {"height_A": 0.09, "neighbours_A": {"Cu": [2.29, 2.34, 2.34, 2.35, 2.35, 2.37, 2.37, 2.54, 2.55, 2.61, 2.79]}, "next_atom_beyond_those_A": 3.67, "Voronoi_volume_A3": 10.4, "from_the_nearest_Cu_site_A": 1.81}, "Ru_to_that_A": 4.78, "host_atoms_well_off_their_sites": 1, "over_the_lowest_form_eV": {"r²SCAN": 0.27}}, {"form": "C", "Ru": {"height_A": 1.03, "neighbours_A": {"Cu": [2.43, 2.44, 2.45, 2.49, 2.54, 2.55, 2.58, 2.61, 2.72, 2.82, 2.99, 3.06]}, "next_atom_beyond_those_A": 3.38, "Voronoi_volume_A3": 12.8, "from_the_nearest_Cu_site_A": 0.4, "Bader_charge_e": -0.2, "moment_muB": 0.45}, "Cu_atom_farthest_off_a_site": {"height_A": 0.15, "neighbours_A": {"Cu": [2.31, 2.34, 2.35, 2.35, 2.39, 2.4, 2.5, 2.57, 2.59, 2.86], "Ru": [2.49]}, "next_atom_beyond_those_A": 3.64, "Voronoi_volume_A3": 10.8, "from_the_nearest_Cu_site_A": 1.81}, "Ru_to_that_A": 2.49, "host_atoms_well_off_their_sites": 1, "over_the_lowest_form_eV": {"r²SCAN": 0.52}}, {"form": "D", "Ru": {"height_A": 0.54, "neighbours_A": {"Cu": [2.37, 2.41, 2.43, 2.43, 2.52, 2.54, 2.66, 2.67, 2.67, 2.75, 2.99]}, "next_atom_beyond_those_A": 3.32, "Voronoi_volume_A3": 12.6, "from_the_nearest_Cu_site_A": 1.53, "Bader_charge_e": -0.19, "moment_muB": 0.55}, "host_atoms_well_off_their_sites": 2, "over_the_lowest_form_eV": {"r²SCAN": 0.78}}, {"form": "E", "Ru": {"height_A": 2.21, "neighbours_A": {"Cu": [2.39, 2.46, 2.46, 2.52, 2.52, 2.53, 2.55, 2.68, 2.68, 2.81, 2.86, 2.86]}, "next_atom_beyond_those_A": 3.36, "Voronoi_volume_A3": 12.7, "from_the_nearest_Cu_site_A": 0.46, "Bader_charge_e": -0.21, "moment_muB": -0.0}, "Cu_atom_farthest_off_a_site": {"height_A": 0.35, "neighbours_A": {"Cu": [2.37, 2.37, 2.4, 2.4, 2.41, 2.44, 2.45, 2.46, 2.49, 2.52, 2.52]}, "next_atom_beyond_those_A": 3.35, "Voronoi_volume_A3": 10.6, "from_the_nearest_Cu_site_A": 1.82}, "Ru_to_that_A": 4.8, "host_atoms_well_off_their_sites": 3, "over_the_lowest_form_eV": {"r²SCAN": 1.5}}, {"form": "F", "Ru": {"height_A": 3.59, "neighbours_A": {"Cu": [2.45, 2.52, 2.52, 2.53, 2.53, 2.53, 2.53, 2.55, 2.58, 2.58, 2.6, 2.6]}, "next_atom_beyond_those_A": 3.46, "Voronoi_volume_A3": 11.6, "from_the_nearest_Cu_site_A": 0.11, "Bader_charge_e": -0.25, "moment_muB": 0.0}, "Cu_atom_farthest_off_a_site": {"height_A": 0.18, "neighbours_A": {"Cu": [2.33, 2.35, 2.35, 2.36, 2.38, 2.39, 2.39, 2.4, 2.49, 2.5, 2.65]}, "next_atom_beyond_those_A": 3.12, "Voronoi_volume_A3": 10.2, "from_the_nearest_Cu_site_A": 1.88}, "Ru_to_that_A": 4.8, "host_atoms_well_off_their_sites": 3, "over_the_lowest_form_eV": {"r²SCAN": 1.71}}], "lowest_form_over_the_lowest_state_of_Ru_here_eV": {"r²SCAN": 0.25, "PBEsol": 0.26, "RPBE": 0.24}, "main_hops": [{"hop": 1, "between_forms": ["C", "D"], "atoms_that_move_A": [["Ru", 1.2], ["Cu", 0.99], ["Cu", 0.98]], "Ru_at_the_top": {"height_A": 0.71, "neighbours_A": {"Cu": [2.38, 2.39, 2.4, 2.46, 2.51, 2.52, 2.6, 2.61]}, "next_atom_beyond_those_A": 2.97, "Voronoi_volume_A3": 13.0, "Bader_charge_e": -0.16, "moment_muB": 0.64}, "top_over_its_two_ends_eV": {"r²SCAN": [0.28, 0.02]}, "top_over_the_lowest_form_eV": {"r²SCAN": 0.8}}, {"hop": 2, "between_forms": ["D", "C"], "atoms_that_move_A": [["Cu", 2.09], ["Ru", 1.93], ["Cu", 1.56], ["Cu", 0.92]], "Ru_at_the_top": {"height_A": 0.52, "neighbours_A": {"Cu": [2.37, 2.39, 2.42, 2.51, 2.52, 2.64, 2.64, 2.66, 2.67, 2.69]}, "next_atom_beyond_those_A": 3.07, "Voronoi_volume_A3": 12.7, "Bader_charge_e": -0.21, "moment_muB": 0.0}, "top_over_its_two_ends_eV": {"r²SCAN": [0.06, 0.32]}, "top_over_the_lowest_form_eV": {"r²SCAN": 0.83}}, {"hop": 3, "between_forms": ["C", "C"], "atoms_that_move_A": [["Cu", 2.09], ["Cu", 2.09], ["Cu", 0.97], ["Cu", 0.97]], "Cu_at_the_top": {"height_A": 0.7, "neighbours_A": {"Cu": [2.31, 2.34, 2.35, 2.46, 2.49, 2.57, 2.58], "Ru": [2.4]}, "next_atom_beyond_those_A": 2.86, "Voronoi_volume_A3": 12.2, "Bader_charge_e": 0.0, "moment_muB": 0.0}, "top_over_its_two_ends_eV": {"r²SCAN": [0.39, 0.39]}, "top_over_the_lowest_form_eV": {"r²SCAN": 0.91}}, {"hop": 4, "between_forms": ["E", "B"], "atoms_that_move_A": [["Ru", 2.23], ["Cu", 2.05], ["Cu", 1.24]], "Ru_at_the_top": {"height_A": 2.8, "neighbours_A": {"Cu": [2.4, 2.4, 2.42, 2.42, 2.48, 2.52, 2.56, 2.68, 2.69]}, "next_atom_beyond_those_A": 3.12, "Voronoi_volume_A3": 13.0, "Bader_charge_e": -0.14, "moment_muB": 0.93}, "top_over_its_two_ends_eV": {"r²SCAN": [0.44, 1.67]}, "top_over_the_lowest_form_eV": {"r²SCAN": 1.94}}, {"hop": 5, "between_forms": ["one that isn't listed", "F"], "atoms_that_move_A": [["Cu", 2.49]], "Cu_at_the_top": {"height_A": 1.08, "neighbours_A": {"Cu": [2.3, 2.3, 2.34, 2.34, 2.41, 2.57, 2.72, 2.94, 2.95], "Ru": [2.48]}, "next_atom_beyond_those_A": 3.42, "Voronoi_volume_A3": 13.1, "Bader_charge_e": 0.04, "moment_muB": -0.0}, "top_over_the_lowest_form_eV": {"r²SCAN": 1.96}}, {"hop": 6, "between_forms": ["F", "B"], "atoms_that_move_A": [["Cu", 2.41], ["Cu", 2.2], ["Cu", 1.31]], "Cu_at_the_top": {"height_A": 1.24, "neighbours_A": {"Cu": [2.33, 2.34, 2.34, 2.48, 2.49, 2.7], "Ru": [2.67]}, "next_atom_beyond_those_A": 3.18, "Voronoi_volume_A3": 14.5, "Bader_charge_e": 0.08, "moment_muB": 0.0}, "top_over_its_two_ends_eV": {"r²SCAN": [0.31, 1.75]}, "top_over_the_lowest_form_eV": {"r²SCAN": 2.02}}], "lowest_route_along_[001]": {"hops_in_a_repeat": 3, "repeat_A": {"[001]": 3.58, "[1-50]": 0.0}, "highest_hop": 3, "migration_barrier_eV": {"r²SCAN": 0.91, "PBEsol": 0.82, "RPBE": 0.54}}, "lowest_route_along_[1-50]": {"hops_in_a_repeat": 12, "repeat_A": {"[001]": 0.0, "[1-50]": 9.12}, "highest_hop": 6, "migration_barrier_eV": {"r²SCAN": 2.02, "PBEsol": 2.04, "RPBE": 1.54}}}], "result": {"in the perfect crystal": {"carried_in_r²SCAN_by": "Ru in place of Cu, with one Cu vacancy", "activation_energy_eV": {"r²SCAN": 2.39, "PBEsol": 2.56, "RPBE": 2.2}}, "along [001]": {"carried_in_r²SCAN_by": "Ru as an interstitial, or on a site beside an interstitial Cu atom", "activation_energy_eV": {"r²SCAN": 1.17, "PBEsol": 1.08, "RPBE": 0.77}}, "along [1-50]": {"carried_in_r²SCAN_by": "Ru in place of Cu, with one Cu vacancy", "activation_energy_eV": {"r²SCAN": 2.21, "PBEsol": 2.26, "RPBE": 1.77}}, "segregation_energy_eV_negative_if_bound": {"r²SCAN": -0.27, "PBEsol": -0.18, "RPBE": -0.01}, "easiest_top_over_the_lowest_state_in_the_perfect_crystal_eV": {"r²SCAN": 0.89, "PBEsol": 0.9, "RPBE": 0.76}, "easiest_direction_less_the_perfect_crystal_eV": {"r²SCAN": -1.23, "PBEsol": -1.48, "RPBE": -1.43}, "agreement": "The methods agree on the sign. In r²SCAN, PBEsol and RPBE the activation energy is lower along the boundary. They span 0.25 eV, or 17% of the largest.", "with_the_segregation_energy_counted": {"about": "That difference plus the segregation energy is the change in the activation energy of the flux of Ru, while it's dilute and in equilibrium with the perfect crystal. A strongly bound one soon fills its sites, and then gains less.", "easiest_direction_less_the_perfect_crystal_eV": {"r²SCAN": -1.5, "PBEsol": -1.66, "RPBE": -1.44}, "agreement": "The methods agree on the sign. In r²SCAN, PBEsol and RPBE that flux has a lower activation energy along the boundary. They span 0.22 eV, or 13% of the largest."}, "log10_rates": {"about": "The common logarithm of (kT/h) exp(−E/kT), per second, with that activation energy as E. The prefactor is assumed, and entropies and correlation are left out, so it may be off by a few powers of ten.", "at_100_C": {"easiest direction": {"r²SCAN": -2.9, "PBEsol": -1.7, "RPBE": 2.5, "spread": 5.4}, "perfect crystal": {"r²SCAN": -19.4, "PBEsol": -21.7, "RPBE": -16.8, "spread": 4.9}}, "at_400_C": {"easiest direction": {"r²SCAN": 4.4, "PBEsol": 5.1, "RPBE": 7.4, "spread": 3.0}, "perfect crystal": {"r²SCAN": -4.7, "PBEsol": -6.0, "RPBE": -3.3, "spread": 2.7}}}}, "structures": {"of": "Ru as an interstitial, or on a site beside an interstitial Cu atom, at the boundary, relaxed in r²SCAN", "cell_A": [[10.727, 0.0, 0.0], [0.0, 9.1162, 0.0], [0.0, 0.0, 24.288]], "boundary_at_z_A": 12.14, "symbols": "Cu Cu Cu Cu Cu Cu Cu Cu Cu Cu Cu Cu Cu Cu Cu Cu Cu Cu Cu Cu Cu Cu Cu Cu Cu Cu Cu Cu Cu Cu Cu Cu Cu Cu Cu Cu Cu Cu Cu Cu Cu Cu Cu Cu Cu Cu Cu Cu Cu Cu Cu Cu Cu Cu Cu Cu Cu Cu Cu Cu Cu Cu Cu Cu Cu Cu Cu Cu Cu Cu Cu Cu Cu Cu Cu Cu Cu Cu Cu Cu Cu Cu Cu Cu Cu Cu Cu Cu Cu Cu Cu Cu Cu Cu Cu Cu Cu Cu Cu Cu Cu Cu Cu Cu Cu Cu Cu Cu Cu Cu Cu Cu Cu Cu Cu Cu Cu Cu Cu Cu Cu Cu Cu Cu Cu Cu Cu Cu Cu Cu Cu Cu Cu Cu Cu Cu Cu Cu Cu Cu Cu Cu Cu Cu Cu Cu Cu Cu Cu Cu Cu Cu Cu Cu Cu Cu Cu Cu Cu Cu Cu Cu Cu Cu Cu Cu Cu Cu Cu Cu Cu Cu Cu Cu Cu Cu Cu Cu Cu Cu Cu Cu Cu Cu Cu Cu Cu Cu Cu Cu Cu Cu Cu Cu Cu Cu Cu Cu Cu Cu Cu Cu Cu Cu Ru", "lowest_form_A": [[2.68, 0.61, 0.0], [0.89, 7.96, 0.0], [2.68, 6.13, 0.0], [0.89, 4.29, 0.0], [2.68, 2.72, 1.16], [0.89, 0.92, 1.52], [2.68, 8.12, 1.77], [0.89, 6.4, 1.9], [0.89, 6.4, 22.39], [2.68, 8.12, 22.52], [0.89, 0.92, 22.77], [2.68, 2.72, 23.13], [6.26, 0.61, 0.0], [4.47, 7.96, 0.0], [6.26, 6.13, 0.0], [4.47, 4.29, 0.0], [6.26, 2.72, 1.16], [4.47, 0.92, 1.52], [6.26, 8.12, 1.77], [4.47, 6.4, 1.9], [4.47, 6.4, 22.39], [6.26, 8.12, 22.52], [4.47, 0.92, 22.77], [6.26, 2.72, 23.13], [9.83, 0.61, 0.0], [8.04, 7.96, 0.0], [9.83, 6.13, 0.0], [8.04, 4.29, 0.0], [9.83, 2.72, 1.16], [8.04, 0.92, 1.52], [9.83, 8.12, 1.77], [8.04, 6.4, 1.9], [8.04, 6.4, 22.39], [9.83, 8.12, 22.52], [8.04, 0.92, 22.77], [9.83, 2.72, 23.13], [2.68, 4.81, 2.24], [0.9, 3.08, 2.74], [2.69, 1.22, 3.15], [0.9, 8.51, 3.48], [2.69, 6.79, 3.81], [0.9, 5.12, 4.11], [2.69, 3.38, 4.44], [0.9, 1.59, 4.8], [2.69, 8.92, 5.2], [0.9, 7.16, 5.56], [2.71, 5.42, 5.91], [0.9, 3.68, 6.2], [2.69, 1.96, 6.53], [0.9, 0.2, 6.9], [2.69, 7.52, 7.29], [0.91, 5.72, 7.62], [2.68, 3.99, 8.03], [0.9, 2.32, 8.32], [2.69, 0.6, 8.63], [0.9, 7.9, 8.94], [2.61, 6.03, 9.36], [0.89, 4.29, 9.92], [2.66, 2.69, 10.24], [0.9, 0.96, 10.35], [2.66, 8.22, 10.61], [0.84, 6.42, 10.98], [0.88, 8.5, 12.15], [2.67, 1.09, 12.15], [4.3, 6.4, 10.94], [0.86, 6.41, 13.31], [2.67, 8.2, 13.68], [0.9, 0.94, 13.95], [2.66, 2.68, 14.06], [0.9, 4.28, 14.37], [2.62, 6.01, 14.92], [0.9, 7.89, 15.35], [2.68, 0.58, 15.66], [0.9, 2.31, 15.98], [2.68, 3.98, 16.27], [0.92, 5.71, 16.66], [2.69, 7.51, 17.0], [0.9, 0.19, 17.4], [2.69, 1.95, 17.76], [0.9, 3.68, 18.09], [2.7, 5.41, 18.38], [0.9, 7.15, 18.72], [2.69, 8.91, 19.09], [0.9, 1.58, 19.49], [2.69, 3.38, 19.85], [0.9, 5.11, 20.18], [2.69, 6.78, 20.48], [0.9, 8.51, 20.81], [2.69, 1.21, 21.14], [0.9, 3.08, 21.55], [2.68, 4.81, 22.05], [6.26, 4.81, 2.23], [4.47, 3.08, 2.74], [6.26, 1.21, 3.15], [4.47, 8.51, 3.48], [6.26, 6.79, 3.81], [4.48, 5.12, 4.1], [6.26, 3.39, 4.43], [4.47, 1.6, 4.81], [6.26, 8.92, 5.21], [4.48, 7.15, 5.59], [6.26, 5.42, 5.93], [4.47, 3.7, 6.22], [6.26, 1.98, 6.52], [4.47, 0.2, 6.91], [6.26, 7.52, 7.34], [4.48, 5.73, 7.74], [6.26, 4.01, 8.06], [4.47, 2.34, 8.32], [6.26, 0.65, 8.58], [4.45, 7.91, 8.97], [6.29, 6.04, 9.52], [4.44, 4.28, 9.94], [6.27, 2.7, 10.23], [4.46, 0.99, 10.36], [6.27, 8.35, 10.49], [6.3, 6.66, 12.11], [4.51, 8.49, 12.14], [6.28, 1.17, 12.16], [4.39, 2.85, 12.15], [6.25, 4.36, 12.28], [4.31, 6.38, 13.33], [6.27, 8.32, 13.79], [4.46, 0.96, 13.94], [6.27, 2.64, 14.12], [4.45, 4.26, 14.36], [6.28, 6.02, 14.77], [4.45, 7.88, 15.32], [6.26, 0.61, 15.71], [4.46, 2.32, 15.98], [6.26, 4.0, 16.24], [4.48, 5.72, 16.56], [6.26, 7.5, 16.95], [4.47, 0.19, 17.38], [6.26, 1.96, 17.77], [4.47, 3.69, 18.08], [6.26, 5.41, 18.36], [4.48, 7.14, 18.7], [6.26, 8.9, 19.08], [4.47, 1.58, 19.48], [6.26, 3.38, 19.86], [4.47, 5.11, 20.19], [6.26, 6.78, 20.48], [4.47, 8.51, 20.8], [6.26, 1.21, 21.14], [4.47, 3.08, 21.55], [6.26, 4.81, 22.06], [9.83, 4.81, 2.24], [8.04, 3.08, 2.74], [9.83, 1.22, 3.14], [8.04, 8.51, 3.48], [9.83, 6.78, 3.8], [8.04, 5.12, 4.11], [9.83, 3.39, 4.43], [8.04, 1.59, 4.81], [9.83, 8.92, 5.19], [8.04, 7.16, 5.59], [9.83, 5.42, 5.91], [8.04, 3.7, 6.21], [9.84, 1.96, 6.52], [8.05, 0.2, 6.9], [9.84, 7.54, 7.27], [8.03, 5.73, 7.7], [9.85, 3.98, 8.01], [8.06, 2.33, 8.31], [9.84, 0.61, 8.61], [8.08, 7.9, 8.96], [9.91, 6.05, 9.28], [8.09, 4.28, 9.89], [9.86, 2.68, 10.22], [8.07, 0.99, 10.35], [9.86, 8.24, 10.58], [8.33, 6.35, 10.96], [8.04, 8.47, 12.14], [9.84, 1.09, 12.15], [8.16, 2.9, 12.15], [9.95, 4.72, 12.15], [8.29, 6.34, 13.33], [9.85, 8.22, 13.71], [8.07, 0.96, 13.95], [9.86, 2.67, 14.08], [8.07, 4.26, 14.4], [9.9, 6.03, 15.0], [8.08, 7.88, 15.33], [9.85, 0.59, 15.68], [8.06, 2.31, 15.99], [9.85, 3.97, 16.28], [8.03, 5.71, 16.58], [9.84, 7.52, 17.02], [8.05, 0.19, 17.39], [9.84, 1.94, 17.77], [8.05, 3.69, 18.08], [9.83, 5.41, 18.38], [8.04, 7.14, 18.7], [9.83, 8.91, 19.1], [8.04, 1.58, 19.48], [9.83, 3.38, 19.85], [8.04, 5.11, 20.18], [9.83, 6.78, 20.49], [8.04, 8.51, 20.81], [9.83, 1.21, 21.14], [8.04, 3.08, 21.55], [9.83, 4.81, 22.05], [0.88, 2.86, 12.15], [2.6, 4.79, 12.13]], "top_of_the_easiest_route_A": [[2.68, 0.61, 0.0], [0.89, 7.96, 0.0], [2.68, 6.13, 0.0], [0.89, 4.29, 0.0], [2.68, 2.72, 1.16], [0.89, 0.92, 1.52], [2.68, 8.12, 1.77], [0.89, 6.4, 1.9], [0.89, 6.4, 22.39], [2.68, 8.12, 22.52], [0.89, 0.92, 22.77], [2.68, 2.72, 23.13], [6.26, 0.61, 0.0], [4.47, 7.96, 0.0], [6.26, 6.13, 0.0], [4.47, 4.29, 0.0], [6.26, 2.72, 1.16], [4.47, 0.92, 1.52], [6.26, 8.12, 1.77], [4.47, 6.4, 1.9], [4.47, 6.4, 22.39], [6.26, 8.12, 22.52], [4.47, 0.92, 22.77], [6.26, 2.72, 23.13], [9.83, 0.61, 0.0], [8.04, 7.96, 0.0], [9.83, 6.13, 0.0], [8.04, 4.29, 0.0], [9.83, 2.72, 1.16], [8.04, 0.92, 1.52], [9.83, 8.12, 1.77], [8.04, 6.4, 1.9], [8.04, 6.4, 22.39], [9.83, 8.12, 22.52], [8.04, 0.92, 22.77], [9.83, 2.72, 23.13], [2.68, 4.8, 2.23], [0.9, 3.06, 2.73], [2.68, 1.19, 3.14], [0.9, 8.49, 3.47], [2.68, 6.75, 3.79], [0.9, 5.08, 4.1], [2.68, 3.34, 4.43], [0.9, 1.55, 4.8], [2.69, 8.86, 5.18], [0.9, 7.1, 5.56], [2.69, 5.36, 5.89], [0.9, 3.63, 6.19], [2.7, 1.88, 6.51], [0.9, 0.11, 6.86], [2.71, 7.45, 7.26], [0.9, 5.66, 7.66], [2.71, 3.9, 7.96], [0.9, 2.16, 8.25], [2.71, 0.48, 8.6], [0.9, 7.85, 8.89], [2.77, 5.96, 9.27], [0.9, 4.1, 9.7], [2.72, 2.51, 10.08], [0.9, 0.84, 10.36], [2.66, 8.12, 10.62], [0.9, 8.38, 12.26], [2.68, 1.13, 12.12], [0.9, 2.89, 12.05], [2.73, 4.45, 11.56], [2.18, 6.32, 12.84], [2.75, 8.39, 13.81], [0.9, 1.04, 13.91], [2.64, 2.81, 13.98], [0.9, 4.59, 14.27], [2.76, 6.17, 15.08], [0.9, 7.93, 15.29], [2.67, 0.72, 15.69], [0.9, 2.46, 15.9], [2.69, 4.05, 16.24], [0.9, 5.79, 16.63], [2.68, 7.62, 17.03], [0.9, 0.28, 17.37], [2.67, 2.02, 17.76], [0.9, 3.74, 18.08], [2.68, 5.46, 18.38], [0.9, 7.21, 18.72], [2.68, 8.97, 19.11], [0.9, 1.63, 19.49], [2.68, 3.42, 19.86], [0.9, 5.14, 20.19], [2.68, 6.8, 20.49], [0.9, 8.53, 20.82], [2.68, 1.24, 21.15], [0.89, 3.1, 21.56], [2.68, 4.82, 22.06], [6.26, 4.8, 2.23], [4.47, 3.06, 2.73], [6.26, 1.19, 3.14], [4.47, 8.49, 3.47], [6.26, 6.75, 3.78], [4.47, 5.08, 4.08], [6.26, 3.34, 4.42], [4.48, 1.54, 4.8], [6.26, 8.86, 5.18], [4.48, 7.1, 5.55], [6.26, 5.36, 5.86], [4.49, 3.62, 6.18], [6.26, 1.87, 6.52], [4.49, 0.11, 6.9], [6.26, 7.45, 7.29], [4.53, 5.66, 7.63], [6.26, 3.92, 7.98], [4.5, 2.22, 8.28], [6.26, 0.48, 8.64], [4.5, 7.8, 9.0], [6.26, 5.96, 9.44], [4.51, 4.21, 9.82], [6.27, 2.6, 10.19], [4.5, 0.87, 10.34], [6.27, 8.08, 10.7], [4.4, 6.3, 11.04], [4.44, 8.48, 12.17], [6.27, 1.08, 12.14], [4.54, 2.9, 12.11], [6.26, 4.8, 12.06], [4.57, 6.44, 13.38], [6.26, 8.26, 13.7], [4.48, 1.07, 13.92], [6.26, 2.77, 14.02], [4.47, 4.34, 14.42], [6.26, 6.09, 15.02], [4.51, 7.98, 15.38], [6.26, 0.68, 15.66], [4.47, 2.38, 15.97], [6.26, 4.02, 16.28], [4.5, 5.77, 16.69], [6.26, 7.59, 17.05], [4.47, 0.27, 17.4], [6.26, 2.0, 17.77], [4.47, 3.72, 18.09], [6.26, 5.44, 18.41], [4.47, 7.21, 18.73], [6.26, 8.96, 19.11], [4.47, 1.63, 19.49], [6.26, 3.41, 19.86], [4.46, 5.14, 20.19], [6.26, 6.81, 20.49], [4.47, 8.54, 20.82], [6.26, 1.23, 21.15], [4.47, 3.1, 21.56], [6.26, 4.82, 22.06], [9.84, 4.8, 2.23], [8.05, 3.06, 2.73], [9.84, 1.19, 3.14], [8.05, 8.49, 3.47], [9.84, 6.75, 3.79], [8.05, 5.08, 4.08], [9.83, 3.34, 4.43], [8.04, 1.54, 4.8], [9.83, 8.86, 5.18], [8.04, 7.1, 5.55], [9.83, 5.36, 5.89], [8.04, 3.62, 6.18], [9.82, 1.88, 6.51], [8.03, 0.11, 6.9], [9.81, 7.45, 7.26], [8.0, 5.66, 7.63], [9.82, 3.9, 7.96], [8.02, 2.22, 8.28], [9.82, 0.48, 8.6], [8.03, 7.8, 8.99], [9.75, 5.96, 9.27], [8.02, 4.21, 9.81], [9.82, 2.51, 10.08], [8.03, 0.87, 10.34], [9.86, 8.13, 10.61], [8.13, 6.3, 11.04], [8.09, 8.47, 12.17], [9.85, 1.13, 12.12], [7.99, 2.9, 12.11], [9.8, 4.44, 11.56], [7.94, 6.44, 13.39], [9.78, 8.39, 13.81], [8.05, 1.07, 13.92], [9.89, 2.81, 13.98], [8.06, 4.34, 14.42], [9.77, 6.16, 15.07], [8.01, 7.98, 15.38], [9.85, 0.72, 15.69], [8.06, 2.38, 15.97], [9.84, 4.05, 16.24], [8.02, 5.77, 16.68], [9.84, 7.62, 17.03], [8.05, 0.27, 17.4], [9.85, 2.02, 17.76], [8.05, 3.72, 18.09], [9.84, 5.46, 18.38], [8.06, 7.21, 18.73], [9.84, 8.97, 19.11], [8.05, 1.63, 19.49], [9.84, 3.42, 19.86], [8.05, 5.14, 20.19], [9.84, 6.81, 20.49], [8.05, 8.54, 20.82], [9.84, 1.24, 21.15], [8.05, 3.1, 21.56], [9.83, 4.82, 22.06], [-0.39, 6.33, 12.83], [0.9, 6.24, 10.82]]}, "run_times": ["search for forms and paths on the learned potential PET-MAD, 16 runs (107 to 205 atoms): 1 to 2,925 s each on 8 vCPUs (AMD EPYC, AMD EPYC 9755, Intel Xeon).", "search for forms and paths on the learned potential PET-MAD, 2 runs (203 to 205 atoms): 7,206 to 15,732 s each on 16 vCPUs (AMD EPYC 9755).", "force constants on the learned potential PET-MAD, from which DFT's optimiser starts, 52 runs (203 to 205 atoms): 58 to 195 s each on 8 vCPUs (AMD EPYC 9755).", "r²SCAN relaxations of forms, paths and saddles in the DFT code, 54 runs (203 to 205 atoms): 30 to 396 s each on one H100.", "r²SCAN single point, with a search for lower electronic states, in the DFT code, 27 runs (107 to 205 atoms): 31 to 90 s each on one H100.", "PBEsol stresses of the perfect crystal, for its lattice, in the DFT code (1 atoms): 4 s on 16 vCPUs (AMD EPYC).", "PBEsol single point, with a search for lower electronic states, in the DFT code, 13 runs (107 to 205 atoms): 20 to 46 s each on one H100.", "RPBE stresses of the perfect crystal, for its lattice, in the DFT code (1 atoms): 5 s on 16 vCPUs (AMD EPYC).", "RPBE single point, with a search for lower electronic states, in the DFT code, 13 runs (107 to 205 atoms): 22 to 98 s each on one H100.", "r²SCAN single point, with a search for lower electronic states, in the DFT code (204 atoms): 47 s on one H200.", "PBEsol single point, with a search for lower electronic states, in the DFT code (204 atoms): 31 s on one H200.", "RPBE single point, with a search for lower electronic states, in the DFT code (204 atoms): 33 s on one H200.", "r²SCAN relaxations of forms, paths and saddles in the DFT code, 7 runs (107 to 108 atoms): 572 to 1,474 s each on 8 vCPUs (AMD EPYC 9755).", "r²SCAN single point, with a search for lower electronic states, in the DFT code (108 atoms): 371 s on 16 vCPUs (AMD EPYC).", "PBEsol single point, with a search for lower electronic states, in the DFT code (108 atoms): 311 s on 8 vCPUs (AMD EPYC).", "RPBE single point, with a search for lower electronic states, in the DFT code (108 atoms): 339 s on 8 vCPUs (AMD EPYC)."]}